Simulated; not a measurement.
{"formula": "Rb2AlNp3O12", "space_group": "C2/m", "property": "orbital make-up of the electronic states", "method": {"name": "r²SCAN+U (U = 1 eV on Np), with Löwdin's projections of the states", "program": "dft", "known_error": "We haven't tested it with a U on an f shell, and without a U another choice of orbitals often changes a share by 10 to 60% of itself, and typically moves a centre by 0.1 eV, or by 0.3 for an early metal's d and 0.7 for a metal's p."}, "notes": ["The DFT code projects the states on free atoms' orbitals, made orthogonal by Löwdin's method, and our own script averages over energy, so counts and shares are approximate.", "A shell's centre is the mean energy of the middle 80% of its filled states, over all its element's atoms, and its marks are the means around their 10% and 90% points. Its count includes its share of the bonds, so a formally empty shell has one too.", "What a shell has below the lowest energy that is counted, as in the 2s bands of N, O and F, is left out, so its count can be short.", "Energies are from the valence-band top, and states are counted down to −12 eV, or −17 for Rb 4p. A shell may have gaps between its marks, so its centre is a mean and needn't be a level. Weight in a distant band can pull a mark far out, and the centre too.", "The U lowers the filled states of the shell that it acts on and raises the empty ones, so these figures depend on its size.", "In reality the 5f states of Np are much changed by spin–orbit coupling and by correlation, which are left out, so their figures are only a rough guide.", "The shares of the highest filled and the lowest empty state are means over any states that are degenerate with them. Those within 0.3 eV can differ, since a flatter band nearby can outweigh that state.", "The rest of the states lies in shells that aren't named, such as most elements' outer s, or in no orbital, as between the atoms. Most metals' empty p shells aren't projected on, so their neighbours' counts and shares take in part of that weight.", "The d shell of Np is wide enough to take in part of the neighbours' states, so its weight in the filled states can be too high.", "These states are calculated without spin–orbit coupling, which would split Rb 4p.", "The remaining notes are on the crystal's structure and ground state.", "The ground state's moments on neptunium are the spins alone, without the orbital moments that spin–orbit coupling brings. The real moments on neptunium, and their order, may be quite different, or they may vanish.", "With spin–orbit coupling a gap in r²SCAN+U is usually too narrow, so it needn't be nearer the real one than the gap without.", "r²SCAN+U can choose the wrong magnetic order, or give one to a crystal that really has none.", "With a U, an order of the f orbitals can distort a crystal far more than it really does."], "caution": "The crystal's structure or ground state is in some doubt; see the notes after the results.", "structure": {"cell": {"a": 12.193, "b": 7.754, "c": 7.291, "beta": 119.87}, "sites": [["Rb", "4i", 0.3765, 0, 0.6411], ["Al", "2a", 0, 0, 0], ["Np", "2c", 0, 0, 0.5], ["Np", "4e", 0.25, 0.25, 0], ["O", "4i", 0.0531, 0, 0.2935], ["O", "4i", 0.3289, 0, 0.0614], ["O", "8j", 0.1203, 0.1755, 0.0562], ["O", "8j", 0.1302, 0.1893, 0.6664]], "relaxed_in": "r²SCAN+U (U = 1 eV on Np)", "starting_structure": "a calculated one from the Alexandria database"}, "values": {"filled_shells": {"Rb 4p": {"electrons_per_atom": 6.0, "centre_eV": -9.35, "lower_mark_eV": -9.4, "upper_mark_eV": -9.3}, "Al 3p": {"electrons_per_atom": 0.6, "centre_eV": -4.1, "lower_mark_eV": -5.1, "upper_mark_eV": -2.1}, "Np 6d": {"electrons_per_atom": 1.7, "centre_eV": -3.3, "lower_mark_eV": -4.6, "upper_mark_eV": -1.9}, "Np 5f": {"electrons_per_atom": 3.5, "centre_eV": -1.7, "lower_mark_eV": -3.2, "upper_mark_eV": -0.3}, "O 2p": {"electrons_per_atom": 4.6, "centre_eV": -2.25, "lower_mark_eV": -4.1, "upper_mark_eV": -0.5}}, "shares_within_0.3_eV_of_the_valence_band_top_percent": {"O 2p": 53, "Np 5f": 42, "the rest": 5}, "shares_within_0.3_eV_of_the_conduction_band_bottom_percent": {"Np 5f": 100}, "shares_of_the_highest_filled_state_percent": {"O 2p": 72, "Np 5f": 17, "the rest": 10}, "shares_of_the_lowest_empty_state_percent": {"Np 5f": 100}}, "ground_state": {"method": "r²SCAN+U", "program": "dft", "energy_above_hull_meV_per_atom": 58, "magnetic_order": "antiferromagnetic"}, "notes_on_the_results": {"notes": ["The highest energy at which Rb 4p holds most of the states is −9.25 eV, and the next band begins 3.00 eV above that.", "The remaining notes are on the crystal's structure and ground state.", "The crystal's relaxation began in space group R-3m with 18 atoms in the primitive cell, and didn't keep that symmetry.", "The electrons with a U may settle in several states, and this is the lowest that a search found in this cell."]}, "run_times": {"this_property": ["r²SCAN+U single point with density of states (18 atoms, 4×4×4 k-mesh, 9×9×9 k-mesh for the density of states, spin-polarised): 4.6 min on 16 vCPUs (Intel Xeon)."]}}